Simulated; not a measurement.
{"formula": "Ba3Sb2O", "space_group": "Pbam", "property": "Mössbauer parameters", "of": {"nucleus": "121Sb"}, "method": {"name": "r²SCAN+rVV10", "program": "dft", "known_error": "In our tests its isomer shifts missed 16 measured ones by 0.5 mm/s on average, and its quadrupole couplings missed 83 measured ones of various elements, three of them Sb's, by 10% in the median."}, "notes": ["The parameters are for atoms at rest. Velocities are for the γ ray of 37.13 keV. The coupling is eQVzz, for the ground level's tabulated quadrupole moment Q of −543 mb (Stone, IAEA, INDC(NDS)-0833, 2021). A site's number counts its element's sites in the structure's order.", "The isomer shift is against InSb, from the density at the nucleus by a straight line that is fitted to the measured shifts of 16 sites. In our tests that line put InSb itself at +0.47 mm/s, and not at zero. How well it ranks similar crystals hasn't been tested.", "Spin–orbit coupling is left out, which can move the gradients at and beside Sb. In our tests it moved some heavy elements' by next to nothing, and Bi's in Bi₂Se₃ by over half.", "The remaining notes are on the crystal's structure and ground state.", "Without spin–orbit coupling, a narrow gap in r²SCAN+rVV10 of a compound of Sb, Te, Hg or Tl can be too wide as well as too narrow."], "structure": {"cell": {"a": 12.45, "b": 12.689, "c": 5.087}, "sites": [["Ba", "4g", 0.0289, 0.1734, 0], ["Ba", "4g", 0.1812, 0.5157, 0], ["Ba", "4h", 0.2445, 0.7391, 0.5], ["Sb", "4h", 0.0121, 0.3879, 0.5], ["Sb", "4h", 0.1121, 0.9785, 0.5], ["O", "4g", 0.2299, 0.1942, 0]], "relaxed_in": "r²SCAN+rVV10", "starting_structure": "a measured one from the Crystallography Open Database"}, "values": {"sites": {"Sb1": {"isomer_shift_mm_per_s": 0.73, "quadrupole_coupling_mm_per_s": -19.92, "Vzz_1e21_V_per_m2": 45.4, "asymmetry": 0.02, "Vzz_axis": "towards a neighbouring Sb"}, "Sb2": {"isomer_shift_mm_per_s": 0.71, "quadrupole_coupling_mm_per_s": -19.48, "Vzz_1e21_V_per_m2": 44.4, "asymmetry": 0.03, "Vzz_axis": "towards a neighbouring Sb"}}, "mean_isomer_shift_mm_per_s": 0.72}, "ground_state": {"method": "r²SCAN+rVV10", "program": "dft", "energy_above_hull_meV_per_atom": 0, "magnetic_order": "none"}, "notes_on_the_results": {"notes": ["By Löwdin's projections, Sb1's valence shell holds 1.54 s and 3.77 p electrons, of which the p orbital along the axis of Vzz holds 0.93 electrons, and the two across it 1.42 each on average; Sb2's valence shell holds 1.53 s and 3.76 p electrons, of which the p orbital along the axis of Vzz holds 0.93 electrons, and the two across it 1.41 each on average. These counts move charge from anions to cations, so they compare only between sites with like neighbours, and to about 0.03 electron. In our tests such counts followed large changes of a gradient, but not always those of about 10%. In a few test crystals an s electron was worth about −19 mm/s of shift, and a p electron +1."]}, "run_times": {"this_property": ["r²SCAN+rVV10 single point with electric field gradients (24 atoms, 72 k-points): 17 s on 16 vCPUs (AMD EPYC).", "r²SCAN+rVV10 single point (24 atoms, 72 k-points): 29 s on 16 vCPUs (AMD EPYC).", "Together these used 12 vCPU-minutes."]}}